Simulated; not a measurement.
{"formula": "Zr2RhGe2", "space_group": "P4/mbm", "property": "electric field gradients and quadrupole couplings", "method": {"name": "r²SCAN", "program": "dft", "known_error": "In our tests on 74 crystals, 83 quadrupole couplings of various elements lay typically 10% from the measured ones, and within 25% four times in five, though small ones can be far off."}, "notes": ["The gradients are for atoms at rest. Vzz is the tensor's principal value of largest size. A coupling is the size of eQVzz/h, for the isotope's tabulated quadrupole moment Q (Stone, IAEA, INDC(NDS)-0833, 2021)."], "caution": "Some of these results are doubtful; see the notes after them.", "structure": {"cell": {"a": 6.453, "c": 4.21}, "sites": [["Zr", "4g", 0.1684, 0.6684, 0], ["Rh", "2b", 0, 0, 0.5], ["Ge", "4h", 0.3612, 0.8612, 0.5]], "relaxed_in": "r²SCAN", "starting_structure": "a calculated one from the Alexandria database"}, "values": {"sites": {"Zr": {"Vzz_1e21_V_per_m2": -4.53, "asymmetry": 0.86, "isotope": "91Zr", "quadrupole_coupling_size_MHz": 19.3, "highest_NQR_line_MHz": 5.21}, "Rh": {"Vzz_1e21_V_per_m2": -8.15, "asymmetry": 0.0}, "Ge": {"Vzz_1e21_V_per_m2": 7.72, "asymmetry": 0.47, "Vzz_axis": "at right angles to c (towards a neighbouring Ge)", "isotope": "73Ge", "quadrupole_coupling_size_MHz": 36.6, "highest_NQR_line_MHz": 5.99}}}, "ground_state": {"method": "r²SCAN", "program": "dft", "energy_above_hull_meV_per_atom": 47, "magnetic_order": "none"}, "notes_on_the_results": {"notes": ["By Löwdin's projections, Ge's p orbital along the axis of Vzz holds 0.90 electrons, and the two across it 1.08 each on average. These counts move charge from anions to cations, so they compare only between sites with like neighbours, and to about 0.03 electron. In our tests an imbalance of under 0.2 electron followed the gradient poorly.", "At Zr and Rh, a coarser mesh of k-points may change the gradient by up to a quarter, or by 0.04 × 10²¹ V/m² where it is small.", "Where the asymmetry is near 1, Vzz's sign and axis say little."]}, "run_times": {"this_property": ["r²SCAN single point with electric field gradients (10 atoms, 2,268 k-points): 17 s on 16 vCPUs (Intel Xeon).", "r²SCAN single point with electric field gradients (10 atoms, 1,000 k-points): 35 s on 4 vCPUs (Intel Xeon).", "r²SCAN single point (10 atoms, 504 k-points): 22 s on 4 vCPUs (AMD EPYC).", "Together these used 8.3 vCPU-minutes."]}}